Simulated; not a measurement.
{"formula": "SrCr3(P2O7)2", "space_group": "P2_1/c", "property": "Bader charges", "method": {"name": "r²SCAN+U (U = 1 eV on Cr), with Bader's analysis of the density", "program": "our DFT code", "known_error": "In our tests on over 100 crystals, our DFT code's and VASP's mean charges of an element differed by 0.01 e in the median, and by about 0.3 e at most, in perchlorates, where our DFT code's match a calculation with all the electrons."}, "notes": ["Sites are numbered by element in the order of the structure's list, and are given only where an element's atoms differ by 0.05 e or more.", "A Bader charge is not an oxidation state: in a salt it's usually smaller, and in an alloy it also counts how the atoms share the space.", "Our own script averages the atoms' charges, and gives any maximum of the density on a bond between two like atoms of a non-metal or metalloid to those atoms.", "The remaining notes are on the crystal's structure and ground state.", "In our tests on oxides, the gap in r²SCAN with a U missed measured ones by 0.5 eV on average, and was about as often too wide as too narrow.", "r²SCAN+U can choose the wrong magnetic order, or give one to a crystal that really has none."], "structure": {"cell": {"a": 7.429, "b": 8.142, "c": 9.683, "beta": 111.21}, "sites": [["Sr", "2a", 0, 0, 0], ["Cr", "2b", 0.5, 0, 0], ["Cr", "4e", 0.3067, 0.1213, 0.4766], ["P", "4e", 0.1097, 0.0286, 0.7035], ["P", "4e", 0.4, 0.7219, 0.1944], ["O", "4e", 0.0931, 0.491, 0.8013], ["O", "4e", 0.1214, 0.1492, 0.588], ["O", "4e", 0.1918, 0.6458, 0.1757], ["O", "4e", 0.231, 0.0822, 0.8622], ["O", "4e", 0.3451, 0.6175, 0.6086], ["O", "4e", 0.4949, 0.6014, 0.1225], ["O", "4e", 0.5037, 0.7391, 0.3598]], "relaxed_in": "r²SCAN+U (U = 1 eV on Cr)", "starting_structure": "a guess, made by putting other elements into a known structure and scaling its cell"}, "values": {"mean_charges_e": {"Sr": 1.74, "Cr": 1.56, "P": 3.88, "O": -1.57}, "charges_of_unlike_sites_e": {"O1": -1.55, "O2": -1.55, "O3": -1.62, "O4": -1.57, "O5": -1.55, "O6": -1.56, "O7": -1.56}, "mean_basin_volumes_Å3": {"Sr": 18.5, "Cr": 10.6, "P": 2.8, "O": 15.1}}, "ground_state": {"method": "r²SCAN+U", "program": "our DFT code", "energy_above_hull_meV_per_atom": 42, "magnetic_order": "antiferromagnetic"}, "run_times": {"this_property": ["Our DFT code, r²SCAN+U single point with Bader charges (88 atoms, 36 k-points, spin-polarised): 11 min on 16 vCPUs (AMD EPYC)."]}}